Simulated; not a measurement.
{"film": "amorphous In–Ga–Zn oxide (In:Ga:Zn = 5:1:6)", "defect": "one added H", "series": "Added H atoms in amorphous In–Ga–Zn oxide (In:Ga:Zn = 5:1:6), from site to site", "method": "Plane-wave PAW DFT in our DFT code, at the one k-point (¼, ¼, ¼) and at the film's own fixed lattice. r²SCAN found the structures, with the middle of a smooth cutoff at 330 eV in the searches and then at 540 eV. HSE06, DD-PBE0 and HISS are single points at those structures, at 510 eV. DD-PBE0 has 1/ε∞ = 0.256 of exact exchange, by the film's calculated ε∞, and HISS is a double range-separated hybrid. An even number of electrons was relaxed without spin, and then tested for a lower magnetic state in r²SCAN, but in the hybrids only at saddles with a narrow gap. \"HSE06, relaxed\" is no single point, but has each structure converged again in HSE06. At each charge DFT relaxed starting structures about the site, and for a full shell that stayed there a learned potential proposed more. The lowest form at the site was taken, which needn't be the lowest in the cell. Where hops were searched, it then settled, step by step, into any lower minimum that it reaches with its electrons kept, either over less than 0.2 eV or, if that minimum is no hop away, by a way no higher than its lowest hop. Values are for the settled form unless they say otherwise. H was searched throughout one sphere, of radius 3.5 Å about an O, so its forms lie at different places. At +1 it's a hydroxyl. At −1 it was searched as H⁻ on metal, and separately as a hydroxyl beside two electrons that metals trap within 4.2 Å of the H, and a level takes the lower of those in each method unless it says otherwise. That second search mostly began by drawing two metals together as the O between them made way. It had no learned potential, hops or settling, so how fast its form arises is unknown, and charge 0 wasn't started from it. A hop moves an O or H by over 1.5 Å to another site, or changes what an H is bonded to. It keeps any trapped electrons at every minimum and saddle on its way, and in r²SCAN has a barrier back of at least 0.15 eV. Its barrier is r²SCAN's highest saddle over the start, with no zero-point energy or correction for images. Where it has several, those within 0.1 eV of that one were tested too, and some lower ones, as where its prefactor is large. Its rate adds the waiting time over any of them that lengthens the wait by a quarter or more in some method. An untested one may still be the slowest. A rate is along that one way, and counts no time in any minimum but the start. A hop's end may fall further. A single hop may be undone, so these aren't the activation energies of diffusion. Climbing-image nudged elastic bands (NEBs) ran towards the likeliest neighbouring minima. A saddle was sought at each hump, and any that converged was relaxed down both sides, until saddles, or NEBs with no hump, joined the two ends, or a few rounds had run. The lowest hops found are given, with each sort of end in turn. Rates are from harmonic transition-state theory with quantum modes and no thermal expansion, times Skodje and Truhlar's tunnelling factor for a parabolic barrier. A prefactor is one saddle's rate divided by exp(−barrier/kT), so it includes the zero-point energy, which the barrier leaves out. Every method's rate has r²SCAN's prefactor, in which any other mode within 15 cm⁻¹ of zero counts as 15. The modes are the whole cell's, at the lower cutoff. Structures and charges are r²SCAN's. In, Ga and Zn count as bonded to O within 2.65, 2.35 and 2.5 Å, and to H within 2.45, 2.2 and 2.25. A bond to O is broken or made if it passes that by 0.15 Å on both sides. Coordinates are in Å from the O, the vacant site, the H or the middle of two H.", "film's_making": "The film is modelled by 7 cubic, periodic and stoichiometric cells of 162 atoms, with no surface and no hydrogen of their own. A learned potential cooled each from a melt, at 10 K/ps from 1,900 to 700 K, at no pressure. 1 more of this film's cells was dropped for beginning to crystallise. r²SCAN relaxed the cells to zero pressure, though a cube keeps a shear stress of about 1 GPa, and aged them: it put a vacancy (neutral, and +2) or a proton at each O, or a hydride beside each metal atom, relaxed, undid that and relaxed again, and kept any form that was over 0.04 eV lower with no O–O or metal–metal bond. A wider search can still find lower ones. A sputtered or ALD film isn't made so, and its structure may differ.", "known_errors": "At 34 sites r²SCAN's search was repeated with twice the effort and another seed. Of their 50 lowest barriers, 37 stayed within 0.05 eV. The rest moved by a median of 24%, and three several-fold, mostly as the defect began in another form. At the full cutoff and with opposite finite differences, 12 hops' r²SCAN prefactors moved by 0.08 of a decade (root mean square; 20%), but the harmonic approximation itself wasn't tested. Converged again in cells eight times as large, in r²SCAN at the lower cutoff, 61 barriers moved by 0.10 eV (root mean square; 12% of their mean), and most where the defect rearranges the film widely. Nine more had saddles whose filled level lay over r²SCAN's conduction edge or within 0.3 eV of it, and at least four of those ionised. Even with their electrons kept at the defect, the nine fell by 25% on average (17% in HSE06 at those structures), and two by over 75%. At the same structures, 31 r²SCAN barriers differed in VASP by 0.05 eV (root mean square; 6%). Against the RPA at the same structures, 36 barriers of defects with H were on average 12% lower in r²SCAN, and 7 to 8% in HSE06 and DD-PBE0, while HISS's scattered by 12%. For 24 of bare vacancies, the root mean square difference was 5% in HSE06 and DD-PBE0, 10% in r²SCAN and 14% in HISS. ", "lab_check": "We found no measurement of single hops in a film, or of H⁻'s, so only H⁺'s long-range diffusion was tested. For H⁺ in crystalline In₂O₃, HSE06's diffusivity at 450 °C was 6 times the measured one, within our bar of 30 times, but its activation energy was 44% (0.21 eV) too high, which misses our bar of 25%. In amorphous InGaZnO₄, HSE06's diffusivity (a geometric mean of eight cells) was off from four measured ones by a factor of 12 (from the logarithms' root mean square), within the bar of 30, being about 12 times too low at 100 °C and 19 times too high at 400. Its activation energy was 54% (0.44 eV) over the slope through those four, which misses the bar of 25%, and the other methods' were 46 to 68% over. The search was widened after the first comparison, in which HSE06 had a factor of 14 and 61%. The four are from one study, by way of a later paper's figure, of films rich in H whose ratio we took to be 1:1:1, and don't lie on one line: deuterium's slope up to 200 °C is 0.89 eV, and H's from 300 °C is 1.29. In crystalline ZnO, where we set no bar as measured slopes disagree, HSE06's diffusivity at 300 °C was about 85 times two measured ones, which traps may lower. Models of films' anneals and transistors' drift that were built on like calculations have missed their tests against measurements.", "cell": {"atoms": "In30 Ga6 Zn36 O90", "side_Å": 12.78, "film's_density_g/cm³": 6.14}, "site": "cell 3, site 73, an O that was chosen at random, apart from its cell's others", "charges": [{"charge": "+1", "start": {"hydrogen_is": "a hydroxyl", "hydrogen": [{"nearest_O_Å": 1.014, "next_O_Å": 1.59, "between_those_O_Å": 2.61, "nearest_O's_metals": "Zn at 2.02 Å (4 O), In at 2.13 Å (5 O), In at 2.52 Å (6 O)", "Bader_charge_e": 0.62}]}, "search": "30 relaxations at neighbouring places, 115 NEBs and 105 saddles", "hops": [{"hop": "the proton moves to another O", "saddles_on_the_way": 2, "at_the_highest": "H turns on its O", "H_moves_Å": [3.28], "film's_change": {"furthest_move": "O by 0.73 Å", "move_over_0.5_Å": "1 O and 1 Zn", "bonds_broken": "2 In–O and 1 Zn–O", "bonds_made": "1 In–O and 2 Zn–O"}, "saddle": {"its_unstable_mode_moves_most": "H", "hydrogen": [{"nearest_O_Å": 0.964, "next_O_Å": 2.5, "between_those_O_Å": 2.84, "nearest_O's_metals": "Ga at 1.87 Å (4 O), Zn at 1.98 Å (4 O)", "Bader_charge_e": 0.55}], "atoms_within_3.5_Å_of_the_moving_H_xyz": "H 0.00 0.00 0.00; O 0.42 0.27 -0.83; Ga 2.04 -0.64 -1.01; Zn 0.48 2.23 -0.62; O -0.78 2.23 0.84; Zn -0.36 -2.60 -0.12; Zn -1.18 0.96 2.25; O -1.81 -1.80 -1.22; O 1.35 -2.36 -0.92; O -2.83 0.48 1.26; O 3.12 -0.14 0.46; In -3.11 -0.25 -0.72; O -1.28 -2.63 1.53", "imaginary_wavenumber_cm⁻¹": 143}, "end": {"hydrogen_is": "a hydroxyl", "hydrogen": [{"nearest_O_Å": 0.975, "next_O_Å": 2.36, "between_those_O_Å": 2.75, "nearest_O's_metals": "Ga at 1.93 Å (4 O), Zn at 2.09 Å (4 O), Zn at 2.28 Å (4 O)", "Bader_charge_e": 0.58}]}, "end_over_the_start_eV": {"r²SCAN": 0.55, "HSE06": 0.64, "DD-PBE0": 0.64, "HISS": 0.73}, "barrier_eV": {"r²SCAN": 0.72, "HSE06": 0.83, "DD-PBE0": 0.83, "HISS": 0.9, "HSE06, relaxed": 0.81}, "barrier's_range_across_methods": {"eV": 0.18, "percent_of_their_mean": 22}, "repeats": [{"method": "r²SCAN in VASP 6.6.1, with its usual PAW potentials (In_d, Ga_d, Zn, O and H), at 600 eV and at the same k-point and structures. Where a filled level lies within 0.5 eV of the conduction edge, the lower of a singlet and a triplet is taken. A charged cell's PBEsol start warns of BRMIX, as it begins from neutral atoms.", "barrier_eV": 0.72}], "zero-point_change_eV": -0.04, "rates": {"100 °C": {"prefactor_THz": 180.0, "log10_of_the_rate_per_second": {"r²SCAN": 4.6, "HSE06": 3.1, "DD-PBE0": 3.1, "HISS": 2.1, "HSE06, relaxed": 3.3}, "range_in_decades": 2.5, "H's_rate_over_D's": 1.0}, "250 °C": {"prefactor_THz": 190.0, "log10_of_the_rate_per_second": {"r²SCAN": 7.4, "HSE06": 6.3, "DD-PBE0": 6.3, "HISS": 5.6, "HSE06, relaxed": 6.5}, "range_in_decades": 1.8, "H's_rate_over_D's": 1.0}, "400 °C": {"prefactor_THz": 200.0, "log10_of_the_rate_per_second": {"r²SCAN": 8.9, "HSE06": 8.1, "DD-PBE0": 8.1, "HISS": 7.6, "HSE06, relaxed": 8.2}, "range_in_decades": 1.4, "H's_rate_over_D's": 1.0}}, "notes": ["At the end, relaxing in HSE06 led to another structure, with a move of 0.6 Å, so that has no value."]}, {"hop": "the proton moves to another O", "saddles_on_the_way": 3, "H_moves_Å": [4.12], "film's_change": {"furthest_move": "O by 1.20 Å", "move_over_0.5_Å": "10 O, 2 In and 4 Zn", "bonds_broken": "5 In–O and 4 Zn–O", "bonds_made": "5 In–O and 6 Zn–O"}, "saddle": {"its_unstable_mode_moves_most": "H", "hydrogen": [{"nearest_O_Å": 1.203, "next_O_Å": 1.23, "between_those_O_Å": 2.34, "nearest_O's_metals": "Ga at 1.81 Å (4 O), Zn at 1.95 Å (4 O)", "Bader_charge_e": 0.6}], "atoms_within_3.5_Å_of_the_moving_H_xyz": "H 0.00 0.00 0.00; O -0.67 -0.82 -0.57; O 0.08 0.94 0.79; Zn -1.88 0.38 0.38; Ga 0.12 -2.36 -0.04; O 1.61 0.78 -1.68; O 1.07 -1.82 1.51; In -0.29 1.37 -2.23; In 1.35 0.24 2.37; O -2.28 1.25 -1.39; O 1.64 -2.39 -1.13; In 0.71 2.94 0.82; O 3.20 0.13 1.12; O -0.02 3.24 -1.20", "imaginary_wavenumber_cm⁻¹": 854}, "end": {"hydrogen_is": "a hydroxyl", "hydrogen": [{"nearest_O_Å": 1.012, "next_O_Å": 1.59, "between_those_O_Å": 2.57, "nearest_O's_metals": "Zn at 2.00 Å (4 O), In at 2.21 Å (6 O), In at 2.26 Å (6 O)", "Bader_charge_e": 0.62}]}, "end_over_the_start_eV": {"r²SCAN": -0.04, "HSE06": 0.28, "DD-PBE0": 0.29, "HISS": 0.63}, "barrier_eV": {"r²SCAN": 1.14, "HSE06": 1.28, "DD-PBE0": 1.28, "HISS": 1.43, "HSE06, relaxed": 1.27}, "barrier's_range_across_methods": {"eV": 0.29, "percent_of_their_mean": 23}, "zero-point_change_eV": -0.14, "other_saddles_that_slow_it": [{"over_r²SCAN's_highest_eV": {"r²SCAN": -0.06, "HSE06": -0.11, "DD-PBE0": -0.12, "HISS": -0.19}, "imaginary_wavenumber_cm⁻¹": 229, "zero-point_change_eV": -0.03, "prefactor_THz": {"100 °C": 520.0, "250 °C": 600.0, "400 °C": 670.0}}], "rates": {"100 °C": {"prefactor_THz": 2000.0, "log10_of_the_rate_per_second": {"r²SCAN": -0.3, "HSE06": -2.0, "DD-PBE0": -2.1, "HISS": -4.0, "HSE06, relaxed": -1.9}, "range_in_decades": 3.7, "H's_rate_over_D's": 1.9}, "250 °C": {"prefactor_THz": 870.0, "log10_of_the_rate_per_second": {"r²SCAN": 3.8, "HSE06": 2.6, "DD-PBE0": 2.5, "HISS": 1.2, "HSE06, relaxed": 2.7}, "range_in_decades": 2.7, "H's_rate_over_D's": 1.7}, "400 °C": {"prefactor_THz": 570.0, "log10_of_the_rate_per_second": {"r²SCAN": 6.1, "HSE06": 5.1, "DD-PBE0": 5.1, "HISS": 4.0, "HSE06, relaxed": 5.2}, "range_in_decades": 2.1, "H's_rate_over_D's": 1.6}}, "notes": ["At the end, relaxing in HSE06 led to another structure, with a move of 0.6 Å, so that has no value.", "Its rates, and H's over D's (in r²SCAN), count the other saddle given too, while the barrier and the prefactor beside them are those of r²SCAN's highest alone. A height over it is from single points at both saddles, as the search left them, with spin tested only at a narrow gap. Relaxed HSE06 takes HSE06's."]}, {"hop": "the proton moves to another O", "saddles_on_the_way": 2, "H_moves_Å": [3.52], "film's_change": {"furthest_move": "O by 0.95 Å", "move_over_0.5_Å": "6 O, 4 In and 2 Zn", "bonds_broken": "4 In–O and 3 Zn–O", "bonds_made": "3 In–O and 4 Zn–O"}, "saddle": {"its_unstable_mode_moves_most": "H", "hydrogen": [{"nearest_O_Å": 1.226, "next_O_Å": 1.25, "between_those_O_Å": 2.43, "nearest_O's_metals": "Ga at 1.84 Å (4 O), In at 2.18 Å (6 O)", "Bader_charge_e": 0.58}], "atoms_within_3.5_Å_of_the_moving_H_xyz": "H 0.00 0.00 0.00; O 0.37 -0.22 -1.15; O 0.08 0.13 1.24; In 2.15 0.09 0.06; Ga -0.70 -1.72 -1.24; O -2.00 -1.24 -0.06; In -0.50 2.13 1.15; O -1.62 1.76 -0.63; Zn -1.21 -1.23 1.78; O 1.64 2.16 0.55; Zn -3.10 0.61 -0.06; O 2.37 -1.97 0.77; In -0.96 1.95 -2.61; O 0.14 -3.32 -0.95", "imaginary_wavenumber_cm⁻¹": 1024}, "end": {"hydrogen_is": "a hydroxyl", "hydrogen": [{"nearest_O_Å": 0.982, "next_O_Å": 1.88, "between_those_O_Å": 2.84, "nearest_O's_metals": "Ga at 1.87 Å (4 O), In at 2.38 Å (6 O)", "Bader_charge_e": 0.58}]}, "end_over_the_start_eV": {"r²SCAN": 0.46, "HSE06": 0.49, "DD-PBE0": 0.49, "HISS": 0.5}, "barrier_eV": {"r²SCAN": 1.17, "HSE06": 1.23, "DD-PBE0": 1.24, "HISS": 1.32, "HSE06, relaxed": 1.21}, "barrier's_range_across_methods": {"eV": 0.15, "percent_of_their_mean": 12}, "zero-point_change_eV": -0.11, "rates": {"100 °C": {"prefactor_THz": 2500.0, "log10_of_the_rate_per_second": {"r²SCAN": -0.4, "HSE06": -1.2, "DD-PBE0": -1.4, "HISS": -2.4, "HSE06, relaxed": -1.0}, "range_in_decades": 2.0, "H's_rate_over_D's": 4.1}, "250 °C": {"prefactor_THz": 790.0, "log10_of_the_rate_per_second": {"r²SCAN": 3.6, "HSE06": 3.1, "DD-PBE0": 2.9, "HISS": 2.2, "HSE06, relaxed": 3.2}, "range_in_decades": 1.5, "H's_rate_over_D's": 2.6}, "400 °C": {"prefactor_THz": 470.0, "log10_of_the_rate_per_second": {"r²SCAN": 5.9, "HSE06": 5.5, "DD-PBE0": 5.4, "HISS": 4.8, "HSE06, relaxed": 5.6}, "range_in_decades": 1.1, "H's_rate_over_D's": 2.1}}, "notes": ["At the end, relaxing in HSE06 led to another structure, with a move of 0.7 Å, so that has no value."]}], "notes": ["It also shifts to and from a neighbouring place, over less than 0.2 eV and with too low a barrier back to count as a hop."]}, {"charge": "−1", "start": {"hydrogen_is": "H on metal", "hydrogen": [{"nearest_O_Å": 2.708, "its_metals": "Zn at 1.66 Å (3 O), Zn at 1.72 Å (3 O)", "Bader_charge_e": -0.44}]}, "search": "22 relaxations at neighbouring places, 15 NEBs and 22 saddles", "ionising": "It can give electrons to the conduction band, as it becomes a hydroxyl. In r²SCAN the lowest such way found has its top 1.19 eV over the start. That is only an upper bound, and has no rate, since the band lies well over its true edge at this k-point.", "hops": [{"hop": "H moves among the metals", "saddles_on_the_way": 4, "at_the_highest": "a rearrangement on the way", "H_moves_Å": [2.82], "film's_change": {"furthest_move": "O by 1.37 Å", "move_over_0.5_Å": "4 O, 1 Zn and 2 In", "bonds_broken": "4 In–O and 1 Zn–O", "bonds_made": "2 In–O and 2 Zn–O"}, "saddle": {"its_unstable_mode_moves_most": "O", "hydrogen": [{"nearest_O_Å": 2.564, "its_metals": "Zn at 1.60 Å (2 O), Zn at 1.84 Å (3 O)", "Bader_charge_e": -0.41}], "moving_O's_metals": "Zn at 1.87 Å (4 O), In at 2.07 Å (5 O), In at 2.27 Å (6 O)", "atoms_within_3.5_Å_of_the_moving_O_xyz": "O 0.00 0.00 0.00; Zn 1.58 -0.68 -0.74; In 0.43 1.55 1.30; In -2.18 0.00 0.64; O -2.03 1.57 -0.72; In -0.61 1.32 -2.32; O -1.32 1.03 2.31; O 0.98 0.06 -2.81; O -1.69 -2.10 1.34; Zn 0.12 -2.49 1.76; H 1.25 -2.96 0.74; O 1.74 -2.30 -1.69; O 1.93 2.72 0.34; O 3.32 0.00 -0.51", "imaginary_wavenumber_cm⁻¹": 105}, "end": {"hydrogen_is": "H on metal", "hydrogen": [{"nearest_O_Å": 2.573, "its_metals": "Zn at 1.63 Å (3 O), In at 1.97 Å (5 O)", "Bader_charge_e": -0.43}]}, "end_over_the_start_eV": {"r²SCAN": 0.61, "HSE06": 0.47, "DD-PBE0": 0.47, "HISS": 0.35}, "barrier_eV": {"r²SCAN": 0.78, "HSE06": 0.78, "DD-PBE0": 0.78, "HISS": 0.8, "HSE06, relaxed": 0.77}, "barrier's_range_across_methods": {"eV": 0.03, "percent_of_their_mean": 4}, "repeats": [{"method": "r²SCAN in VASP 6.6.1, with its usual PAW potentials (In_d, Ga_d, Zn, O and H), at 600 eV and at the same k-point and structures. Where a filled level lies within 0.5 eV of the conduction edge, the lower of a singlet and a triplet is taken. A charged cell's PBEsol start warns of BRMIX, as it begins from neutral atoms.", "barrier_eV": 0.79}], "zero-point_change_eV": -0.02, "other_saddles_that_slow_it": [{"over_r²SCAN's_highest_eV": {"r²SCAN": -0.07, "HSE06": -0.23, "DD-PBE0": -0.23, "HISS": -0.35}, "imaginary_wavenumber_cm⁻¹": 75, "zero-point_change_eV": 0.03, "prefactor_THz": {"100 °C": 0.98, "250 °C": 1.1, "400 °C": 1.2}}, {"over_r²SCAN's_highest_eV": {"r²SCAN": -0.12, "HSE06": -0.12, "DD-PBE0": -0.12, "HISS": -0.22}, "imaginary_wavenumber_cm⁻¹": 119, "zero-point_change_eV": -0.02, "prefactor_THz": {"100 °C": 2.5, "250 °C": 2.5, "400 °C": 2.5}}], "rates": {"100 °C": {"prefactor_THz": 20.0, "log10_of_the_rate_per_second": {"r²SCAN": 2.3, "HSE06": 2.6, "DD-PBE0": 2.6, "HISS": 2.5, "HSE06, relaxed": 2.8}, "range_in_decades": 0.5, "H's_rate_over_D's": 1.1}, "250 °C": {"prefactor_THz": 20.0, "log10_of_the_rate_per_second": {"r²SCAN": 5.1, "HSE06": 5.5, "DD-PBE0": 5.5, "HISS": 5.6, "HSE06, relaxed": 5.6}, "range_in_decades": 0.6, "H's_rate_over_D's": 1.1}, "400 °C": {"prefactor_THz": 21.0, "log10_of_the_rate_per_second": {"r²SCAN": 6.6, "HSE06": 7.1, "DD-PBE0": 7.1, "HISS": 7.2, "HSE06, relaxed": 7.1}, "range_in_decades": 0.6, "H's_rate_over_D's": 1.0}}, "notes": ["At the end, relaxing in HSE06 led to another structure, with a move of 0.9 Å, so that has no value.", "Its rates, and H's over D's (in r²SCAN), count the other saddles given too, while the barrier and the prefactor beside them are those of r²SCAN's highest alone. A height over it is from single points at both saddles, as the search left them, with spin tested only at a narrow gap. Relaxed HSE06 takes HSE06's."]}, {"hop": "H moves among the metals", "saddles_on_the_way": 1, "H_moves_Å": [4.23], "film's_change": {"furthest_move": "O by 1.55 Å", "move_over_0.5_Å": "3 O, 3 Zn and 1 Ga", "bonds_broken": "1 In–O and 2 Zn–O", "bonds_made": "1 In–O and 4 Zn–O"}, "saddle": {"its_unstable_mode_moves_most": "O", "hydrogen": [{"nearest_O_Å": 2.382, "its_metals": "Zn at 1.72 Å (4 O), In at 1.87 Å (4 O)", "Bader_charge_e": -0.43}], "moving_O's_metals": "Zn at 1.88 Å (4 O), Zn at 1.90 Å (4 O), Zn at 1.91 Å (4 O), Zn at 2.47 Å (5 O)", "atoms_within_3.5_Å_of_the_moving_O_xyz": "O 0.00 0.00 0.00; Zn 0.72 1.62 0.62; Zn 0.37 -1.87 0.01; Zn -1.38 -0.06 -1.31; Zn 1.91 -0.19 -1.56; O 0.39 -0.26 -2.76; O -1.60 -2.04 -1.11; O 2.26 1.55 -0.78; O -0.03 -0.75 2.81; H -2.91 0.42 -0.70; O 2.18 -1.99 -0.76; O 1.13 1.67 2.49; O -0.06 3.29 -0.12; O -0.18 -3.11 1.33; Zn -0.69 1.15 3.16; O -1.83 1.37 -2.60", "imaginary_wavenumber_cm⁻¹": 78}, "end": {"hydrogen_is": "H on metal", "hydrogen": [{"nearest_O_Å": 2.439, "its_metals": "Zn at 1.87 Å (4 O), In at 1.88 Å (5 O), Zn at 2.14 Å (4 O)", "Bader_charge_e": -0.45}]}, "end_over_the_start_eV": {"r²SCAN": 0.89, "HSE06": 0.92, "DD-PBE0": 0.93, "HISS": 1.05, "HSE06, relaxed": 0.91}, "barrier_eV": {"r²SCAN": 1.46, "HSE06": 1.45, "DD-PBE0": 1.46, "HISS": 1.49, "HSE06, relaxed": 1.44}, "barrier's_range_across_methods": {"eV": 0.05, "percent_of_their_mean": 4}, "zero-point_change_eV": 0.0, "rates": {"100 °C": {"prefactor_THz": 5.2, "log10_of_the_rate_per_second": {"r²SCAN": -7.1, "HSE06": -6.9, "DD-PBE0": -7.0, "HISS": -7.5, "HSE06, relaxed": -6.8}, "range_in_decades": 0.7, "H's_rate_over_D's": 1.0}, "250 °C": {"prefactor_THz": 5.3, "log10_of_the_rate_per_second": {"r²SCAN": -1.4, "HSE06": -1.3, "DD-PBE0": -1.3, "HISS": -1.7, "HSE06, relaxed": -1.2}, "range_in_decades": 0.5, "H's_rate_over_D's": 1.0}, "400 °C": {"prefactor_THz": 5.4, "log10_of_the_rate_per_second": {"r²SCAN": 1.8, "HSE06": 1.9, "DD-PBE0": 1.8, "HISS": 1.5, "HSE06, relaxed": 1.9}, "range_in_decades": 0.4, "H's_rate_over_D's": 1.0}}}]}], "note_on_the_runs": "A run of rough relaxations has up to four, with the time of all and the steps of the longest.", "run_times": ["rough r²SCAN relaxations of a search, in our DFT code, 14 runs (163 atoms): 202 to 501 s each on 8 vCPUs (AMD EPYC).", "rough r²SCAN bands, with their saddles and descents, in our DFT code, 130 runs (163 atoms): 85 to 2,121 s each on 8 vCPUs (AMD EPYC).", "r²SCAN saddle search and single point, in our DFT code, 6 runs (163 atoms): 175 to 245 s each on 8 vCPUs (AMD EPYC).", "single points in HSE06, DD-PBE0, HISS, with the search for lower states, in our DFT code, 10 runs (163 atoms): 36 to 42 s each on one H200.", "HSE06 saddle search and single point, in our DFT code, 5 runs (163 atoms): 29 to 55 s each on one H200.", "r²SCAN relaxation and single point, in our DFT code, 5 runs (163 atoms): 181 to 273 s each on 8 vCPUs (AMD EPYC).", "HSE06 relaxation and single point, in our DFT code, 5 runs (163 atoms): 21 to 31 s each on one H200.", "the whole cell's rough r²SCAN force constants, by finite differences, in our DFT code, 7 runs (163 atoms): 160 to 188 s each on one H200.", "the whole cell's rough r²SCAN force constants, by finite differences, in our DFT code, 4 runs (163 atoms): 188 to 208 s each on one H100.", "single points in r²SCAN, HSE06, DD-PBE0, HISS, with the search for lower states, in our DFT code, 7 runs (163 atoms): 40 to 63 s each on one H100."]}